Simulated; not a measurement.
{"material": "amorphous SiO₂/largely crystalline HfO₂ with an oxide layer of 75% Sr and 25% Mg", "family": "dipole layers between amorphous silica and largely crystalline hafnia", "design": {"dopant": "Mg", "codopant": "Sr", "share": 75}, "added_cations_1e14_per_cm2": {"Mg": 1.81, "Sr": 5.44}, "method": "Learned potentials made this structure. NEP89 quenched the two films, and PET-MAD relaxed them, and then, with every mass set to 25 u, melted the middle of the stack at 5000 K, held it at 3200 K for 4.5 ps, cooled it to 1400 K in 9 ps and then to 100 K, and relaxed it. r²SCAN at 500 eV (PAW, Γ point, dipole correction) then relaxed it for up to 12 steps, towards 0.12 eV/Å. Atoms tagged 0 stayed where the potentials put them, and those tagged 2 moved as one body. The undoped stacks' and crystalline oxides' values were calculated beforehand in the DFT code, with the same PAW files. A threshold shift is the vacuum step of a blank, which is the same stack with a layer of HfO₂, less this stack's.", "check_against_measurements": "This method missed its check: for six elements, differences between mean shifts were 0.32 V off, where 0.25 was allowed and predicting no change gives 0.44. That supports a large change's direction, and not its size. The other quantities are unchecked. Measured with Sr alone, in other stacks: the most negative of five caps of unknown dose (Kirsch et al., Applied Physics Letters, 2008), whose shifts were 0.25 to 0.6 V in size (Sivasubramani et al., VLSI Symposium 2007).", "limits": "There is no silicon channel, gate metal or fixed charge, and the layer was put at the interface by hand. The potentials have no explicit long-range electrostatics. PET-MAD's energies favour large dipoles more than r²SCAN's do, so it probably exaggerates differences between layers. The slab's free faces can set its gap. The melt's height is fixed by an assumed volume for each oxide, which the added thickness mostly repeats.", "note": "This is one small glass. Its step scatters from glass to glass by 0.6 to 1.2 V, depending on the layer, so only the mean of many is a prediction. A state's shares are as the DFT code divides it among the atoms, and another division would give other shares.", "zero_of_the_shifts": "The blank only adds HfO₂ to HfO₂, which should shift nothing, yet its vacuum step lies 0.26 ± 0.05 V from that of the stack with no layer, for an unknown cause. So the zero of these shifts is unsure by about that much, and those from the blank were mostly more negative than the measured ones.", "threshold_shift_of_all_cells_V": {"mean": -1.016, "standard_error": 0.078, "cells": 127, "mean_from_the_stack_with_no_layer": -0.744}, "r2SCAN": {"vacuum_step_hafnia_less_silica_eV": 0.172, "slab_gap_eV": 3.789, "highest_filled_state_shares": {"O": 0.95, "Si": 0.0, "Hf": 0.04, "Sr": 0.0, "Mg": 0.0}, "lowest_empty_state_shares": {"O": 0.67, "Si": 0.18, "Hf": 0.02, "Sr": 0.1, "Mg": 0.03}, "threshold_shift_V": -1.962, "largest_force_left_eV_per_angstrom": 0.118, "dopants": {"Mg": {"effective_coordination_number": 4.11, "oxygen_bond_angstrom": 2.04, "share_of_its_oxygens_on_Si": 1.0, "share_of_its_oxygens_on_Hf": 0.25}, "Sr": {"effective_coordination_number": 5.24, "oxygen_bond_angstrom": 2.516, "share_of_its_oxygens_on_Si": 0.59, "share_of_its_oxygens_on_Hf": 0.48}}, "Si_O_Si_bridges": 41, "oxygens_on_one_Si": 14, "O_O_bonds": 0}, "structure_from_the_learned_potentials": {"cell_angstrom": [10.5, 10.5, 29.0], "elements": "O O Si O Si O Si O O O O Si O Si O O Si O O O O O O Si O O O O Si O O O Si Si Si O O Si O O Si O Si O O Si Si O O Si O Si Si O Si Si O O O O O O O O O O O Si O O Si Si Hf O O Hf O Hf Hf O O O O O O Hf O Hf O O O O O Hf Hf O Hf Hf O O Hf Hf O O Hf Hf Hf O O Hf O Hf O O O O O O Hf Hf O O O Hf O Hf O O O O O O O O O O O O Hf O O O Hf Hf Sr O Mg Sr O O Sr O Mg O O O Sr Sr Sr O", "tags": "1110001100010010101011111100111101111010010011000101000010111001101101012222221122122222112122221221112112112121112222121212112111211111211211211111111111111111", "positions_angstrom": [[7.397, 2.976, 10.474], [3.701, 5.321, 10.311], [1.018, 7.542, 11.478], [10.055, 2.446, 9.082], [4.059, 4.326, 6.132], [10.076, 6.903, 7.924], [3.778, 7.806, 12.85], [6.5, 3.874, 14.48], [9.13, 8.247, 6.045], [6.52, 6.773, 7.887], [8.006, 0.011, 5.977], [4.941, 9.264, 10.564], [5.602, 4.932, 6.066], [1.937, 6.441, 5.824], [1.21, 7.54, 9.867], [5.473, 0.71, 6.715], [4.915, 5.418, 11.418], [7.048, 4.171, 8.119], [9.912, 8.122, 14.306], [9.766, 10.467, 7.83], [8.877, 0.29, 10.258], [5.474, 7.895, 9.897], [1.518, 0.911, 9.963], [3.132, 0.771, 9.587], [4.904, 3.276, 9.406], [0.578, 9.028, 12.06], [3.003, 5.303, 5.286], [2.064, 6.485, 7.449], [8.006, 9.569, 10.865], [4.897, 4.133, 12.434], [2.053, 3.452, 9.528], [4.914, 6.698, 12.397], [3.913, 1.186, 6.559], [9.924, 9.335, 13.209], [6.423, 3.851, 9.584], [4.237, 9.17, 12.012], [3.573, 8.24, 14.337], [9.46, 9.825, 6.34], [6.289, 5.261, 10.498], [7.665, 1.368, 8.172], [1.809, 9.397, 6.082], [8.052, 8.162, 9.989], [6.841, 5.403, 7.064], [6.835, 9.361, 8.091], [6.4, 10.057, 10.865], [0.898, 2.419, 10.089], [6.793, 7.977, 8.946], [0.389, 10.054, 5.556], [3.007, 0.001, 5.849], [2.105, 4.239, 15.245], [3.948, 2.685, 5.84], [3.496, 4.136, 9.192], [1.074, 7.456, 8.285], [0.328, 6.162, 5.519], [9.141, 1.09, 8.846], [9.542, 6.713, 6.397], [2.092, 4.095, 16.866], [3.537, 4.511, 7.613], [3.876, 9.81, 9.478], [4.609, 2.063, 13.904], [10.44, 6.445, 11.91], [3.166, 1.264, 8.004], [1.465, 8.93, 7.644], [0.353, 2.857, 11.538], [2.442, 7.218, 12.143], [2.218, 7.992, 5.32], [8.934, 2.643, 15.017], [4.925, 3.624, 14.033], [8.254, 5.712, 6.284], [3.803, 1.365, 10.926], [6.946, 0.243, 7.221], [8.126, 4.089, 14.806], [9.844, 8.785, 23.276], [2.84, 2.288, 21.708], [8.089, 4.692, 23.703], [8.092, 0.877, 22.188], [9.838, 2.29, 21.705], [4.591, 0.877, 22.191], [8.098, 5.069, 18.29], [8.181, 1.146, 19.997], [2.84, 7.535, 21.691], [1.092, 9.929, 23.708], [8.024, 8.88, 19.814], [8.095, 9.934, 23.709], [9.842, 5.008, 21.889], [6.342, 8.786, 23.28], [6.34, 10.262, 21.899], [1.094, 6.123, 22.171], [9.863, 6.552, 17.941], [1.248, 3.666, 19.596], [4.588, 9.933, 23.714], [9.797, 9.238, 18.11], [9.847, 7.536, 21.689], [2.842, 3.541, 23.289], [6.341, 3.544, 23.284], [8.09, 2.248, 23.66], [2.877, 2.451, 19.645], [9.84, 3.542, 23.287], [9.843, 10.262, 21.893], [6.683, 6.567, 17.86], [1.165, 10.361, 18.327], [9.839, 7.81, 19.589], [4.593, 2.246, 23.665], [8.106, 3.669, 19.867], [6.316, 7.685, 19.529], [1.092, 0.876, 22.187], [9.835, 2.57, 19.552], [2.524, 6.537, 17.879], [1.092, 7.487, 23.647], [7.985, 10.37, 18.396], [1.092, 4.686, 23.705], [0.971, 5.191, 18.27], [4.454, 3.583, 19.387], [4.587, 8.925, 19.867], [6.342, 5.009, 21.883], [8.095, 7.493, 23.642], [6.337, 2.288, 21.704], [2.844, 5.006, 21.891], [2.882, 7.695, 19.532], [8.092, 6.126, 22.169], [6.602, 3.832, 17.868], [4.593, 4.69, 23.705], [8.12, 6.348, 20.008], [2.842, 8.784, 23.279], [1.006, 1.129, 20.006], [4.606, 10.358, 18.499], [1.088, 2.243, 23.662], [4.593, 6.432, 19.948], [8.252, 10.291, 16.234], [1.156, 8.868, 19.752], [6.344, 7.539, 21.69], [2.902, 1.155, 18.131], [8.323, 5.25, 15.894], [6.268, 1.136, 18.163], [9.82, 1.3, 17.903], [9.82, 3.978, 18.023], [4.595, 7.492, 23.642], [6.289, 9.159, 17.971], [6.304, 2.646, 19.492], [2.842, 10.26, 21.895], [0.948, 10.388, 16.257], [4.578, 1.114, 20.113], [4.592, 6.125, 22.17], [9.763, 0.891, 15.869], [9.123, 4.712, 10.917], [10.212, 0.338, 13.796], [10.3, 2.888, 13.45], [8.202, 7.796, 16.277], [8.47, 9.337, 12.388], [3.802, 4.414, 14.927], [2.584, 0.951, 13.211], [2.925, 9.159, 17.932], [10.229, 6.14, 13.846], [1.522, 2.959, 14.396], [1.055, 6.343, 20.029], [1.297, 5.605, 14.864], [1.872, 7.989, 15.91], [5.931, 1.746, 11.899], [4.609, 5.141, 17.539], [8.998, 4.544, 13.431]]}, "structure_after_r2SCAN": {"cell_angstrom": [10.5, 10.5, 29.0], "elements": "O O Si O Si O Si O O O O Si O Si O O Si O O O O O O Si O O O O Si O O O Si Si Si O O Si O O Si O Si O O Si Si O O Si O Si Si O Si Si O O O O O O O O O O O Si O O Si Si Hf O O Hf O Hf Hf O O O O O O Hf O Hf O O O O O Hf Hf O Hf Hf O O Hf Hf O O Hf Hf Hf O O Hf O Hf O O O O O O Hf Hf O O O Hf O Hf O O O O O O O O O O O O Hf O O O Hf Hf Sr O Mg Sr O O Sr O Mg O O O Sr Sr Sr O", "tags": "1110001100010010101011111100111101111010010011000101000010111001101101012222221122122222112122221221112112112121112222121212112111211111211211211111111111111111", "positions_angstrom": [[7.375, 2.965, 10.461], [3.659, 5.32, 10.3], [0.974, 7.455, 11.456], [10.055, 2.446, 9.082], [4.059, 4.326, 6.132], [10.076, 6.903, 7.924], [3.745, 7.823, 12.812], [6.492, 3.877, 14.334], [9.13, 8.247, 6.045], [6.52, 6.773, 7.887], [8.006, 0.011, 5.977], [4.898, 9.284, 10.49], [5.602, 4.932, 6.066], [1.937, 6.441, 5.824], [1.243, 7.44, 9.855], [5.473, 0.71, 6.715], [4.876, 5.396, 11.402], [7.048, 4.171, 8.119], [9.92, 8.079, 14.176], [9.766, 10.467, 7.83], [8.873, 0.281, 10.25], [5.474, 7.892, 9.884], [1.554, 0.893, 9.945], [3.146, 0.688, 9.547], [4.893, 3.282, 9.371], [0.464, 8.95, 11.885], [3.003, 5.303, 5.286], [2.064, 6.485, 7.449], [7.979, 9.558, 10.822], [4.854, 4.058, 12.346], [2.059, 3.433, 9.468], [4.849, 6.649, 12.43], [3.913, 1.186, 6.559], [9.892, 9.289, 13.075], [6.401, 3.847, 9.585], [4.238, 9.131, 11.948], [3.509, 8.387, 14.272], [9.46, 9.825, 6.34], [6.246, 5.264, 10.48], [7.665, 1.368, 8.172], [1.809, 9.397, 6.082], [8.07, 8.15, 9.957], [6.841, 5.403, 7.064], [6.835, 9.361, 8.091], [6.385, 10.044, 10.782], [0.94, 2.391, 10.052], [6.793, 7.977, 8.946], [0.389, 10.054, 5.556], [3.007, 0.001, 5.849], [2.109, 4.106, 15.152], [3.948, 2.685, 5.84], [3.493, 4.129, 9.184], [1.074, 7.456, 8.285], [0.328, 6.162, 5.519], [9.141, 1.09, 8.846], [9.542, 6.713, 6.397], [2.234, 3.905, 16.758], [3.537, 4.511, 7.613], [3.776, 9.673, 9.381], [4.655, 2.004, 13.938], [10.431, 6.336, 11.895], [3.166, 1.264, 8.004], [1.465, 8.93, 7.644], [0.376, 2.9, 11.446], [2.382, 7.212, 12.194], [2.218, 7.992, 5.32], [8.912, 2.591, 14.851], [4.914, 3.574, 13.937], [8.254, 5.712, 6.284], [4.005, 1.216, 10.771], [6.946, 0.243, 7.221], [8.129, 4.024, 14.546], [9.916, 8.709, 22.904], [2.912, 2.212, 21.335], [8.161, 4.616, 23.33], [8.164, 0.802, 21.815], [9.91, 2.214, 21.332], [4.663, 0.802, 21.818], [8.183, 5.014, 17.948], [8.236, 1.097, 19.635], [2.912, 7.459, 21.318], [1.164, 9.854, 23.336], [8.098, 8.819, 19.439], [8.167, 9.858, 23.336], [9.914, 4.932, 21.516], [6.414, 8.71, 22.908], [6.412, 10.186, 21.526], [1.165, 6.047, 21.798], [9.956, 6.499, 17.582], [1.282, 3.604, 19.326], [4.66, 9.857, 23.341], [9.897, 9.187, 17.729], [9.919, 7.46, 21.316], [2.914, 3.465, 22.916], [6.413, 3.468, 22.912], [8.161, 2.172, 23.287], [2.942, 2.402, 19.261], [9.912, 3.466, 22.914], [9.915, 10.186, 21.52], [6.742, 6.49, 17.507], [1.244, 10.304, 18.006], [9.911, 7.753, 19.222], [4.665, 2.17, 23.292], [8.177, 3.625, 19.519], [6.378, 7.616, 19.174], [1.164, 0.801, 21.814], [9.901, 2.525, 19.226], [2.581, 6.452, 17.549], [1.163, 7.411, 23.274], [8.045, 10.311, 18.063], [1.164, 4.61, 23.332], [1.03, 5.115, 17.98], [4.541, 3.51, 19.041], [4.66, 8.862, 19.504], [6.414, 4.933, 21.51], [8.166, 7.417, 23.269], [6.409, 2.212, 21.331], [2.915, 4.93, 21.518], [2.957, 7.634, 19.182], [8.164, 6.05, 21.796], [6.705, 3.761, 17.496], [4.665, 4.614, 23.332], [8.196, 6.293, 19.635], [2.913, 8.708, 22.906], [1.107, 1.066, 19.632], [4.673, 10.29, 18.139], [1.159, 2.167, 23.289], [4.668, 6.364, 19.558], [8.27, 10.258, 15.909], [1.226, 8.807, 19.402], [6.416, 7.463, 21.317], [2.993, 1.098, 17.721], [8.46, 5.292, 15.486], [6.336, 1.062, 17.806], [9.887, 1.235, 17.597], [9.893, 3.908, 17.666], [4.667, 7.416, 23.269], [6.353, 9.079, 17.597], [6.387, 2.576, 19.134], [2.913, 10.184, 21.522], [1.068, 10.4, 15.898], [4.625, 1.046, 19.732], [4.664, 6.049, 21.797], [9.778, 0.864, 15.608], [9.184, 4.646, 10.751], [10.204, 0.31, 13.585], [10.362, 2.769, 13.284], [8.027, 7.803, 15.914], [8.387, 9.309, 12.359], [3.763, 4.391, 14.763], [2.71, 0.581, 14.134], [2.975, 9.091, 17.58], [10.083, 5.982, 13.838], [1.514, 2.799, 14.373], [1.116, 6.289, 19.674], [1.212, 5.431, 14.84], [1.682, 7.83, 15.738], [5.958, 1.674, 11.907], [4.683, 5.086, 17.255], [8.97, 4.364, 13.153]]}, "run_times": ["melt and quench of 2 cells with the learned potential PET-MAD, 64 runs (160 atoms): 2,063 to 6,401 s each on 4 vCPUs (AMD EPYC, Intel Xeon).", "r²SCAN relaxation, 127 runs (160 atoms): 87 to 799 s each on 16 vCPUs (AMD EPYC, Intel Xeon).", "HSE06 single point, 4 runs (160 atoms): 402 to 529 s each on 16 vCPUs (AMD EPYC)."]}